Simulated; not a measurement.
{"formula": "Ca3Mn2O7", "space_group": "Cmc2_1", "property": "shifts of the vibrations at Γ with pressure", "method": {"name": "harmonic modes at Γ, from force constants by displacements in r²SCAN+U, in cells with 2% less and more volume, with the shape and atoms relaxed, in the same magnetic order", "program": "The DFT code, with our own scripts for the modes and their slopes", "known_error": "We haven't tested a magnet's slopes against measurement, but in 14 insulators without moments, half of 62 measured slopes, all under 10 cm⁻¹ per GPa, were met within 0.4."}, "notes": ["A Grüneisen parameter is −d ln ν/d ln V, and a slope is that times the frequency over the bulk modulus, both at zero pressure and 0 K.", "In our tests, two codes' Grüneisen parameters differed by up to 0.15 for lines above 170 cm⁻¹, and mostly by up to 0.4 for those from 90 to 150, and none under 90 was compared. For a line near 90 cm⁻¹ that pressure softens fast, they were −5.9 and −4.4.", "Polar modes are taken at their transverse frequencies.", "The remaining notes are on the crystal's structure and ground state.", "In our tests on oxides, the gap in r²SCAN with a U missed measured ones by 0.5 eV on average, and was about as often too wide as too narrow.", "r²SCAN+U can choose the wrong magnetic order, or give one to a crystal that really has none."], "structure": {"cell": {"a": 19.328, "b": 5.244, "c": 5.243}, "sites": [["Ca", "4a", 0, 0.253, 0], ["Ca", "8b", 0.1866, 0.2562, 0.9436], ["Mn", "8b", 0.098, 0.2492, 0.4688], ["O", "4a", 0, 0.1929, 0.46], ["O", "8b", 0.0866, 0.4618, 0.7574], ["O", "8b", 0.108, 0.0373, 0.1822], ["O", "8b", 0.1955, 0.2913, 0.4743]], "relaxed_in": "r²SCAN+U (U = 1.7 eV on Mn)", "starting_structure": "a measured one from the Crystallography Open Database"}, "values": {"highest_mode_slope_cm-1_per_GPa": 8.8, "highest_mode_gruneisen_parameter": 1.84, "least_gruneisen_parameter_of_modes_from_50_cm-1": -0.1, "modes": [{"frequency_cm-1": 123, "symmetry": "A1", "allowed_in": "Raman and infrared", "gruneisen_parameter": 0.0, "slope_cm-1_per_GPa": 0.0, "kinetic_energy_and_motion": "Ca 68%, O 31%"}, {"frequency_cm-1": 130, "symmetry": "B1", "allowed_in": "Raman and infrared", "gruneisen_parameter": 0.5, "slope_cm-1_per_GPa": 0.4, "kinetic_energy_and_motion": "Ca 46%, Mn 27%, O 27%"}, {"frequency_cm-1": 131, "symmetry": "A2", "allowed_in": "Raman", "gruneisen_parameter": 0.6, "slope_cm-1_per_GPa": 0.5, "kinetic_energy_and_motion": "Mn 35%, Ca 34%, O 31%"}, {"frequency_cm-1": 134, "symmetry": "B2", "allowed_in": "Raman and infrared", "gruneisen_parameter": -0.1, "slope_cm-1_per_GPa": -0.1, "kinetic_energy_and_motion": "O 64%, Ca 35%"}, {"frequency_cm-1": 152, "symmetry": "A1", "allowed_in": "Raman and infrared", "gruneisen_parameter": 1.2, "slope_cm-1_per_GPa": 1.1, "kinetic_energy_and_motion": "O 64%, Ca 33%"}, {"frequency_cm-1": 163, "symmetry": "A2", "allowed_in": "Raman", "gruneisen_parameter": 1.4, "slope_cm-1_per_GPa": 1.4, "kinetic_energy_and_motion": "Ca 90%"}, {"frequency_cm-1": 164, "symmetry": "B2", "allowed_in": "Raman and infrared", "gruneisen_parameter": 1.5, "slope_cm-1_per_GPa": 1.5, "kinetic_energy_and_motion": "Ca 83%, O 16%"}, {"frequency_cm-1": 167, "symmetry": "B1", "allowed_in": "Raman and infrared", "gruneisen_parameter": 0.7, "slope_cm-1_per_GPa": 0.7, "kinetic_energy_and_motion": "O 79%"}, {"frequency_cm-1": 168, "symmetry": "A1", "allowed_in": "Raman and infrared", "gruneisen_parameter": 1.1, "slope_cm-1_per_GPa": 1.2, "kinetic_energy_and_motion": "Ca 62%, O 30%"}, {"frequency_cm-1": 178, "symmetry": "A2", "allowed_in": "Raman", "gruneisen_parameter": 1.55, "slope_cm-1_per_GPa": 1.7, "kinetic_energy_and_motion": "Ca 56%, O 44%"}, {"frequency_cm-1": 179, "symmetry": "B2", "allowed_in": "Raman and infrared", "gruneisen_parameter": 1.1, "slope_cm-1_per_GPa": 1.2, "kinetic_energy_and_motion": "Ca 76%, O 16%"}, {"frequency_cm-1": 189, "symmetry": "B1", "allowed_in": "Raman and infrared", "gruneisen_parameter": 1.5, "slope_cm-1_per_GPa": 1.7, "kinetic_energy_and_motion": "Ca 44%, O 42%"}, {"frequency_cm-1": 204, "symmetry": "A2", "allowed_in": "Raman", "gruneisen_parameter": 1.08, "slope_cm-1_per_GPa": 1.3, "kinetic_energy_and_motion": "Ca 47%, O 45%"}, {"frequency_cm-1": 212, "symmetry": "A1", "allowed_in": "Raman and infrared", "gruneisen_parameter": 1.3, "slope_cm-1_per_GPa": 1.7, "kinetic_energy_and_motion": "Ca 69%, O 23%"}, {"frequency_cm-1": 222, "symmetry": "A1", "allowed_in": "Raman and infrared", "gruneisen_parameter": 1.21, "slope_cm-1_per_GPa": 1.6, "kinetic_energy_and_motion": "Ca 64%, O 25%"}, {"frequency_cm-1": 224, "symmetry": "B1", "allowed_in": "Raman and infrared", "gruneisen_parameter": 1.24, "slope_cm-1_per_GPa": 1.7, "kinetic_energy_and_motion": "Ca 78%, O 19%"}, {"frequency_cm-1": 224, "symmetry": "B2", "allowed_in": "Raman and infrared", "gruneisen_parameter": 1.66, "slope_cm-1_per_GPa": 2.3, "kinetic_energy_and_motion": "Ca 72%, O 17%"}, {"frequency_cm-1": 234, "symmetry": "A1", "allowed_in": "Raman and infrared", "gruneisen_parameter": 2.04, "slope_cm-1_per_GPa": 2.9, "kinetic_energy_and_motion": "Mn 44%, O 38%, Ca 19%"}, {"frequency_cm-1": 234, "symmetry": "A2", "allowed_in": "Raman", "gruneisen_parameter": 1.4, "slope_cm-1_per_GPa": 2.0, "kinetic_energy_and_motion": "Ca 64%, Mn 24%"}, {"frequency_cm-1": 234, "symmetry": "B2", "allowed_in": "Raman and infrared", "gruneisen_parameter": 1.65, "slope_cm-1_per_GPa": 2.4, "kinetic_energy_and_motion": "Ca 88%"}, {"frequency_cm-1": 240, "symmetry": "B1", "allowed_in": "Raman and infrared", "gruneisen_parameter": 1.85, "slope_cm-1_per_GPa": 2.7, "kinetic_energy_and_motion": "Ca 62%, O 20%, Mn 18%"}, {"frequency_cm-1": 247, "symmetry": "A1", "allowed_in": "Raman and infrared", "gruneisen_parameter": 1.1, "slope_cm-1_per_GPa": 1.6, "kinetic_energy_and_motion": "Ca 49%, O 46%"}, {"frequency_cm-1": 249, "symmetry": "A2", "allowed_in": "Raman", "gruneisen_parameter": 1.31, "slope_cm-1_per_GPa": 2.0, "kinetic_energy_and_motion": "Ca 67%, O 22%"}, {"frequency_cm-1": 257, "symmetry": "B2", "allowed_in": "Raman and infrared", "gruneisen_parameter": 1.26, "slope_cm-1_per_GPa": 2.0, "kinetic_energy_and_motion": "Ca 65%, O 22%"}, {"frequency_cm-1": 276, "symmetry": "B1", "allowed_in": "Raman and infrared", "gruneisen_parameter": 2.04, "slope_cm-1_per_GPa": 3.4, "kinetic_energy_and_motion": "O 47%, Ca 44%"}, {"frequency_cm-1": 285, "symmetry": "A1", "allowed_in": "Raman and infrared", "gruneisen_parameter": 0.84, "slope_cm-1_per_GPa": 1.4, "kinetic_energy_and_motion": "O 87%"}, {"frequency_cm-1": 291, "symmetry": "B2", "allowed_in": "Raman and infrared", "gruneisen_parameter": 1.22, "slope_cm-1_per_GPa": 2.2, "kinetic_energy_and_motion": "O 82%"}, {"frequency_cm-1": 293, "symmetry": "A2", "allowed_in": "Raman", "gruneisen_parameter": 1.93, "slope_cm-1_per_GPa": 3.5, "kinetic_energy_and_motion": "Mn 50%, O 31%, Ca 20%"}, {"frequency_cm-1": 302, "symmetry": "A1", "allowed_in": "Raman and infrared", "gruneisen_parameter": 1.26, "slope_cm-1_per_GPa": 2.3, "kinetic_energy_and_motion": "O 78%, Mn 18%"}, {"frequency_cm-1": 305, "symmetry": "B1", "allowed_in": "Raman and infrared", "gruneisen_parameter": 1.13, "slope_cm-1_per_GPa": 2.1, "kinetic_energy_and_motion": "O 75%, Ca 23%"}, {"frequency_cm-1": 307, "symmetry": "A2", "allowed_in": "Raman", "gruneisen_parameter": 0.86, "slope_cm-1_per_GPa": 1.6, "kinetic_energy_and_motion": "O 62%, Mn 36%"}, {"frequency_cm-1": 308, "symmetry": "A1", "allowed_in": "Raman and infrared", "gruneisen_parameter": 1.67, "slope_cm-1_per_GPa": 3.1, "kinetic_energy_and_motion": "Ca 51%, O 43%"}, {"frequency_cm-1": 309, "symmetry": "B2", "allowed_in": "Raman and infrared", "gruneisen_parameter": 1.19, "slope_cm-1_per_GPa": 2.2, "kinetic_energy_and_motion": "O 80%"}, {"frequency_cm-1": 311, "symmetry": "B1", "allowed_in": "Raman and infrared", "gruneisen_parameter": 1.24, "slope_cm-1_per_GPa": 2.3, "kinetic_energy_and_motion": "O 51%, Mn 25%, Ca 24%"}, {"frequency_cm-1": 326, "symmetry": "B2", "allowed_in": "Raman and infrared", "gruneisen_parameter": 1.27, "slope_cm-1_per_GPa": 2.5, "kinetic_energy_and_motion": "O 71%, Mn 25%"}, {"frequency_cm-1": 339, "symmetry": "A2", "allowed_in": "Raman", "gruneisen_parameter": 1.05, "slope_cm-1_per_GPa": 2.2, "kinetic_energy_and_motion": "O 82%, Mn 18%"}, {"frequency_cm-1": 341, "symmetry": "A1", "allowed_in": "Raman and infrared", "gruneisen_parameter": 1.58, "slope_cm-1_per_GPa": 3.3, "kinetic_energy_and_motion": "O 64%, Mn 25%"}, {"frequency_cm-1": 349, "symmetry": "B2", "allowed_in": "Raman and infrared", "gruneisen_parameter": 1.38, "slope_cm-1_per_GPa": 2.9, "kinetic_energy_and_motion": "O 67%, Mn 28%"}, {"frequency_cm-1": 352, "symmetry": "B1", "allowed_in": "Raman and infrared", "gruneisen_parameter": 1.7, "slope_cm-1_per_GPa": 3.6, "kinetic_energy_and_motion": "O 49%, Mn 46%"}, {"frequency_cm-1": 356, "symmetry": "A1", "allowed_in": "Raman and infrared", "gruneisen_parameter": 1.61, "slope_cm-1_per_GPa": 3.5, "kinetic_energy_and_motion": "O 55%, Mn 30%, Ca 15%"}, {"frequency_cm-1": 365, "symmetry": "B2", "allowed_in": "Raman and infrared", "gruneisen_parameter": 1.14, "slope_cm-1_per_GPa": 2.5, "kinetic_energy_and_motion": "Mn 56%, O 38%"}, {"frequency_cm-1": 381, "symmetry": "A2", "allowed_in": "Raman", "gruneisen_parameter": 1.33, "slope_cm-1_per_GPa": 3.1, "kinetic_energy_and_motion": "O 76%, Mn 17%"}, {"frequency_cm-1": 396, "symmetry": "A2", "allowed_in": "Raman", "gruneisen_parameter": 1.32, "slope_cm-1_per_GPa": 3.2, "kinetic_energy_and_motion": "O 84%"}, {"frequency_cm-1": 396, "symmetry": "B1", "allowed_in": "Raman and infrared", "gruneisen_parameter": 1.55, "slope_cm-1_per_GPa": 3.7, "kinetic_energy_and_motion": "O 62%, Mn 25%"}, {"frequency_cm-1": 406, "symmetry": "B2", "allowed_in": "Raman and infrared", "gruneisen_parameter": 1.29, "slope_cm-1_per_GPa": 3.2, "kinetic_energy_and_motion": "O 83%"}, {"frequency_cm-1": 427, "symmetry": "B1", "allowed_in": "Raman and infrared", "gruneisen_parameter": 1.14, "slope_cm-1_per_GPa": 3.0, "kinetic_energy_and_motion": "O 63%, Mn 35%; stretches Mn–O"}, {"frequency_cm-1": 438, "symmetry": "B2", "allowed_in": "Raman and infrared", "gruneisen_parameter": 0.82, "slope_cm-1_per_GPa": 2.2, "kinetic_energy_and_motion": "O 98%"}, {"frequency_cm-1": 447, "symmetry": "A2", "allowed_in": "Raman", "gruneisen_parameter": 1.16, "slope_cm-1_per_GPa": 3.1, "kinetic_energy_and_motion": "Mn 73%, O 24%"}, {"frequency_cm-1": 448, "symmetry": "A1", "allowed_in": "Raman and infrared", "gruneisen_parameter": 0.96, "slope_cm-1_per_GPa": 2.6, "kinetic_energy_and_motion": "O 79%, Mn 19%"}, {"frequency_cm-1": 457, "symmetry": "B1", "allowed_in": "Raman and infrared", "gruneisen_parameter": 1.05, "slope_cm-1_per_GPa": 2.9, "kinetic_energy_and_motion": "Mn 52%, O 44%"}, {"frequency_cm-1": 463, "symmetry": "A1", "allowed_in": "Raman and infrared", "gruneisen_parameter": 1.15, "slope_cm-1_per_GPa": 3.2, "kinetic_energy_and_motion": "O 53%, Mn 42%"}, {"frequency_cm-1": 465, "symmetry": "B2", "allowed_in": "Raman and infrared", "gruneisen_parameter": 1.01, "slope_cm-1_per_GPa": 2.9, "kinetic_energy_and_motion": "Mn 64%, O 27%"}, {"frequency_cm-1": 480, "symmetry": "A2", "allowed_in": "Raman", "gruneisen_parameter": 1.29, "slope_cm-1_per_GPa": 3.8, "kinetic_energy_and_motion": "O 95%"}, {"frequency_cm-1": 493, "symmetry": "B2", "allowed_in": "Raman and infrared", "gruneisen_parameter": 1.08, "slope_cm-1_per_GPa": 3.2, "kinetic_energy_and_motion": "O 97%"}, {"frequency_cm-1": 494, "symmetry": "A1", "allowed_in": "Raman and infrared", "gruneisen_parameter": 1.16, "slope_cm-1_per_GPa": 3.5, "kinetic_energy_and_motion": "O 77%, Mn 21%"}, {"frequency_cm-1": 504, "symmetry": "A2", "allowed_in": "Raman", "gruneisen_parameter": 1.86, "slope_cm-1_per_GPa": 5.7, "kinetic_energy_and_motion": "O 91%; stretches Mn–O"}, {"frequency_cm-1": 517, "symmetry": "B1", "allowed_in": "Raman and infrared", "gruneisen_parameter": 1.76, "slope_cm-1_per_GPa": 5.5, "kinetic_energy_and_motion": "O 98%; stretches Mn–O"}, {"frequency_cm-1": 539, "symmetry": "B2", "allowed_in": "Raman and infrared", "gruneisen_parameter": 1.65, "slope_cm-1_per_GPa": 5.4, "kinetic_energy_and_motion": "O 87%; stretches Mn–O"}, {"frequency_cm-1": 549, "symmetry": "B1", "allowed_in": "Raman and infrared", "gruneisen_parameter": 2.47, "slope_cm-1_per_GPa": 8.3, "kinetic_energy_and_motion": "O 96%; stretches Mn–O"}, {"frequency_cm-1": 559, "symmetry": "A1", "allowed_in": "Raman and infrared", "gruneisen_parameter": 2.33, "slope_cm-1_per_GPa": 7.9, "kinetic_energy_and_motion": "O 96%; stretches Mn–O"}, {"frequency_cm-1": 559, "symmetry": "A2", "allowed_in": "Raman", "gruneisen_parameter": 2.06, "slope_cm-1_per_GPa": 7.0, "kinetic_energy_and_motion": "O 99%; stretches Mn–O"}, {"frequency_cm-1": 564, "symmetry": "A2", "allowed_in": "Raman", "gruneisen_parameter": 2.29, "slope_cm-1_per_GPa": 7.8, "kinetic_energy_and_motion": "O 98%; stretches Mn–O"}, {"frequency_cm-1": 575, "symmetry": "B2", "allowed_in": "Raman and infrared", "gruneisen_parameter": 2.18, "slope_cm-1_per_GPa": 7.6, "kinetic_energy_and_motion": "O 97%; stretches Mn–O"}, {"frequency_cm-1": 632, "symmetry": "B1", "allowed_in": "Raman and infrared", "gruneisen_parameter": 2.3, "slope_cm-1_per_GPa": 8.8, "kinetic_energy_and_motion": "O 100%; stretches Mn–O"}, {"frequency_cm-1": 633, "symmetry": "A1", "allowed_in": "Raman and infrared", "gruneisen_parameter": 1.32, "slope_cm-1_per_GPa": 5.1, "kinetic_energy_and_motion": "O 84%; stretches Mn–O"}, {"frequency_cm-1": 634, "symmetry": "A1", "allowed_in": "Raman and infrared", "gruneisen_parameter": 2.12, "slope_cm-1_per_GPa": 8.2, "kinetic_energy_and_motion": "O 97%; stretches Mn–O"}, {"frequency_cm-1": 696, "symmetry": "B1", "allowed_in": "Raman and infrared", "gruneisen_parameter": 1.48, "slope_cm-1_per_GPa": 6.3, "kinetic_energy_and_motion": "O 94%; stretches Mn–O"}, {"frequency_cm-1": 781, "symmetry": "B2", "allowed_in": "Raman and infrared", "gruneisen_parameter": 1.89, "slope_cm-1_per_GPa": 9.0, "kinetic_energy_and_motion": "O 100%; stretches Mn–O"}, {"frequency_cm-1": 789, "symmetry": "A2", "allowed_in": "Raman", "gruneisen_parameter": 1.84, "slope_cm-1_per_GPa": 8.8, "kinetic_energy_and_motion": "O 100%; stretches Mn–O"}], "bulk_modulus_GPa": 164, "percent_change_of_axes_for_1_percent_of_volume": {"a": 0.26, "b": 0.35, "c": 0.39}}, "ground_state": {"method": "r²SCAN+U", "program": "dft", "energy_above_hull_meV_per_atom": 5, "magnetic_order": "antiferromagnetic"}, "notes_on_the_results": {"notes": ["A separate calculation of its harmonic spectrum, by frozen waves, found no imaginary mode at its own wavevectors."]}, "run_times": {"this_property": ["r²SCAN+U relaxation in a fixed cell, 8 runs (24 atoms, 144 k-points, spin-polarised): from 48 s (2 steps) to 1.8 min (4 steps) on 16 vCPUs (AMD EPYC), summing to 10 min.", "r²SCAN+U finite-difference Γ-point phonons with their ground state, 3 runs (24 atoms, 75 k-points, spin-polarised): 11 to 17 min each on 16 vCPUs (AMD EPYC), summing to 40 min.", "Together these used 14 vCPU-hours."]}}